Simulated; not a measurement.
{"property": "capture of carriers at a defect's level", "host": "bixbyite In₂O₃", "formula": "In2O3", "space_group": "Ia-3", "defect": "Zn on a site of In next to a vacancy of In", "symbol": "Zn_In–v_In", "level": "(0/-1)", "lies_on": "site 1 of In's 2 kinds (6 O at a mean 2.18 Å in the crystal) and site 2 of In's 2 kinds (6 O at a mean 2.19 Å in the crystal)", "series": ["Capture at the levels of Zn_In–v_In in bixbyite In₂O₃", "Capture at the (0/-1) level of Zn_In in bixbyite In₂O₃, alone and with a neighbouring defect", "Capture at the (0/-1) level of v_In in bixbyite In₂O₃, alone and with a neighbouring defect"], "method": "Every value is calculated by DFT, and not measured, in our plane-wave PAW DFT code. Each is under its method's name: the screened hybrid HSE06; DD-r²SCAN, which is r²SCAN with a share of 1/ε∞ = 0.232 of unscreened exact exchange; the middle-range hybrid HISS; or plain r²SCAN, whose gap is too narrow. The cell has 160 sites, on r²SCAN's lattice, with one mean-value k-point and smooth cutoffs centred on 510 eV (HSE06 and HISS) and 540 eV (DD-r²SCAN and r²SCAN). Each charge's start came from a search of many sites, shapes and spins in r²SCAN and HSE06, on an earlier build. HSE06 relaxed those starts. To find two states that a downhill path joins, one charge's structure is then given the other charge and relaxed. Each method relaxed both states at those spins, and followed each along the line through the minima, with closed shells kept unpolarised. Lower electronic states were searched for at both minima's structures, and not at the other points. The points take a looser SCF tolerance than the default, which moved a test's energy by under 0.2 meV. Where the carrier leaves its orbital on the defect, the difference of the two curves is extended as a straight line. Levels have Kumagai and Oba's correction (Phys. Rev. B 89, 195205), and count from that method's own band edges. The ions beyond the cell are added, as a second vibration that a point charge displaces, to the relaxation energies, Huang–Rhys factors, light, barriers and cross-sections. Cross-sections follow Alkauskas, Yan and Van de Walle (Phys. Rev. B 90, 075202), on each method's anharmonic curves. All take HSE06's electron–phonon coupling with the bands within 26 meV of the edge, uncorrected for the cell's charge, and a point charge's Sommerfeld factor at HSE06's harmonic mean mass. That analysis is by our own code. There is no spin–orbit coupling, dispersion term, vibrational entropy or narrowing of the gap by vibrations.", "lab_check": {"result": "This kind missed most of the marks that were set before it was compared with measurements. Only its levels passed. The figures are HSE06's, mostly for Si, Ge and GaN, and no gate oxide or silicon nitride was checked.", "levels": "Passed in HSE06 and DD-r²SCAN, and missed in the other two. 55 of 57 were found, and missed by 0.13 eV on average (10% of the gap), and by up to 0.67. DD-r²SCAN's missed by 0.13, HISS's by 0.18 and r²SCAN's by 0.28. Differences within a host missed by 0.14 eV, which is 90% of their mean size, though those over 0.2 eV had the right sign in 93% of pairs. The only three in oxides (Ga₂O₃ and ZnO) were all about 0.4 eV too shallow (34 to 71% of their depth). HSE06's gaps of GaN and AlN are 8% too narrow, and the other hybrids' 5 to 16% too wide. Oxides' gaps may be further off.", "relaxation_energies": "Missed. 20 were too large by 0.17 eV on average (53% of the measured mean), as an offset and not a factor, and the other hybrids' were larger still. In GaN about 0.07 eV of that comes from how the measured ones are defined. Changes within a host were good to 28%, and those over 0.1 eV had the right sign in 96% of pairs. Ten phonon energies were 37% too low, largely as they leave out the ions beyond the cell.", "light": "Missed. All 16 energies were too low, by 0.45 eV on average (17%; DD-r²SCAN's missed by 12% and HISS's by 11%) and by up to 1.3 in ZnO, though changes over 0.2 eV within a host all had the right sign. Ten widths in GaN were within 11% on average, but their order was unreliable.", "cross_sections": "Missed badly. 30 of 44 got a value. The 16 that release under three times their relaxation energy were off by a median factor of 10, and by up to 10⁵. The other 14 were off by a median factor of about 6,000, and by up to 10¹⁰ or more, nearly all too low, as were all 7 at attractive centres.", "barriers": "Missed. The cross-sections' own had a value for only 11, which missed by 0.02 eV on average, or as much as their size. Of the 16 classical barriers on the curves, 8 were under 0.1 eV, and the rest were 0.12 to 2.3 eV. So a high barrier or a small cross-section here doesn't show that the real capture is slow."}, "known_error": "A random sample, of 69 levels of 25 defects, was repeated in HSE06 in a cell about twice as large, at one k-point. In gaps over 2 eV the levels moved by 0.3% of the gap on average, the relaxation energies by 1.5% of their mean and the barriers by 5% of theirs. In narrower gaps those were 1.3%, 7% and 27%, the last mostly in a few cases. Cross-sections typically moved under twofold, but at worst by over 10⁵ (in Ge). By the later, fuller set of those repeats, about one in nine distances between the minima, and one in seven Huang–Rhys factors, moved by 10% or more. Searching 26 crossings in all coordinates changed their barriers by about 20% of their mean, and lowered 5 by over 0.1 eV. In a small cell, VASP's HSE06 repeated 172 sums of the two relaxation energies to 0.3% of their mean in the wider gaps, and to 0.5% in the narrower. In one more it ended in another electronic state, and was 55% higher. A barrier that rests on an extended curve is rough. Searching 61 defects again, with three times the random moves, found a lower state at 7 of their 183 stable charges (4%).", "definitions": "Q is the mass-weighted distance along the straight line from the higher charge's minimum (x = 0) to the lower's (x = 1). A charge's relaxation energy is its energy at the other's structure above its own minimum. Its phonon energy is from the cell's curvature along Q about that minimum, and its Huang–Rhys factor counts the phonons in its relaxation. A barrier on the curves is the least classical energy at which the two states meet, with the carrier at its band's edge. Tunnelling or a crossing off the line can make a real activation energy far lower, and a repulsive centre's field adds to it. Marcus's is (released − λ)²/4λ, for the mean relaxation energy λ, where the two are within twofold. A capture is inverted if it releases more than the final charge's relaxation energy. Light's energies are vertical ones, between the level and that band's edge. They're given where they lie in the gap and both charges keep the carrier on the defect, and don't show that it glows. A width is at half height, for a Gaussian. It takes one vibration along the line for all those in the cell, and so is narrower than they would give wherever soft and stiff ones both take part. A cross-section is for direct capture by many phonons alone, into one final structure, and is the coefficient over √(3kT/m), with the density-of-states mass. It leaves out capture through excited or hydrogen-like states, other vibrations, Auger capture and light, so a real one can be far larger. The carrier is taken to be in its band, though many oxides trap holes by themselves. A host's atom between the sites, with an empty site beside it, has sometimes just swung aside by about 1 Å, with its bonds whole. A small v is a vacancy.", "notes_with_values_in_HSE06_unless_they_name_another_method": ["In this host HSE06 traps a hole with no defect, about 0.12 eV from its band's edge. So a defect binds one only by as much as its level is deeper than that.", "Some of these results are doubtful; see the notes after them."], "band_gap_eV": {"HSE06": 2.6, "DD-r²SCAN": 3.52, "HISS": 3.55, "r²SCAN": 1.67}, "level_above_valence_band_eV": {"HSE06": 1.67, "DD-r²SCAN": 2.12, "HISS": 2.07, "r²SCAN": 0.95}, "distance_between_the_minima_u½Å": {"HSE06": 4.48, "DD-r²SCAN": 4.49, "HISS": 4.54, "r²SCAN": 4.42}, "longest_move_of_an_atom_Å": {"HSE06": 0.55, "DD-r²SCAN": 0.55, "HISS": 0.57, "r²SCAN": 0.69}, "part_of_each_relaxation_energy_from_ions_beyond_the_cell_eV": 0.22, "states": [{"charge": 0, "net_spin_μB": 2, "structure_in_HSE06": "One Zn lies on a 6-fold site of In, with 5 O at 1.99 to 2.22 Å. A 6-fold site of In is empty, 4.12 Å from the Zn. Of the host's other atoms, these have drawn together: O–O from 2.96 to 1.19 Å. Of the host's other atoms, these have drawn apart: In–O from 2.18 to 2.93 Å, In–O from 2.23 to 3.04 Å, In–O from 2.21 to 2.94 Å, O–In from 2.23 to 3.01 Å and O–In from 2.21 to 2.88 Å.", "relaxation_energy_eV": {"HSE06": 1.36, "DD-r²SCAN": 1.49, "HISS": 1.73, "r²SCAN": 0.72}, "phonon_energy_meV": {"HSE06": 24, "DD-r²SCAN": 25, "HISS": 25, "r²SCAN": 19}, "Huang_Rhys_factor": {"HSE06": 50.0, "DD-r²SCAN": 54.0, "HISS": 63.0, "r²SCAN": 30.0}}, {"charge": -1, "net_spin_μB": 1, "structure_in_HSE06": "One Zn lies on a 6-fold site of In, with 5 O at 2.03 to 2.18 Å. A 6-fold site of In is empty, 4.04 Å from the Zn. Of the host's other atoms, these have drawn together: O–O from 2.96 to 1.30 Å. Of the host's other atoms, these have drawn apart: In–O from 2.23 to 3.19 Å and O–In from 2.23 to 3.07 Å.", "relaxation_is_a_rough_one_from_an_extended_curve_in": "HSE06 and DD-r²SCAN", "relaxation_energy_eV": {"HSE06": 1.81, "DD-r²SCAN": 1.9, "HISS": 1.97, "r²SCAN": 1.43}, "phonon_energy_meV": {"HSE06": 29, "DD-r²SCAN": 30, "HISS": 31, "r²SCAN": 30}, "Huang_Rhys_factor": {"HSE06": 57.0, "DD-r²SCAN": 59.0, "HISS": 60.0, "r²SCAN": 43.0}}], "electron_capture": {"reaction": "Zn_In–v_In(0) + e⁻ → Zn_In–v_In(-1)", "centre": "neutral", "energy_released_eV": {"HSE06": 0.93, "DD-r²SCAN": 1.4, "HISS": 1.47, "r²SCAN": 0.72}, "barrier_rests_on_an_extended_curve_in": "DD-r²SCAN", "barrier_on_the_curves_eV": {"DD-r²SCAN": 0.03, "HISS": 0.03}, "Marcus's_barrier_eV": {"HSE06": 0.07, "DD-r²SCAN": 0.01, "HISS": 0.02, "r²SCAN": 0.03}, "absorbed_light_that_frees_the_carrier_eV": {"HSE06": 2.29, "DD-r²SCAN": 2.89, "HISS": 3.2, "r²SCAN": 1.44}, "no_cross_section": "No usable electron–phonon coupling was obtained."}, "hole_capture": {"reaction": "Zn_In–v_In(-1) + h⁺ → Zn_In–v_In(0)", "centre": "attractive", "energy_released_eV": {"HSE06": 1.67, "DD-r²SCAN": 2.12, "HISS": 2.07, "r²SCAN": 0.95}, "barrier_rests_on_an_extended_curve_in": "HSE06, DD-r²SCAN, HISS and r²SCAN", "barrier_on_the_curves_eV": {"HSE06": 0.01, "DD-r²SCAN": 0.05, "HISS": 0.03, "r²SCAN": 0.02}, "Marcus's_barrier_eV": {"HSE06": 0.0, "DD-r²SCAN": 0.03, "HISS": 0.01, "r²SCAN": 0.0}, "emitted_light_eV": {"HSE06": 0.32, "DD-r²SCAN": 0.63, "HISS": 0.34, "r²SCAN": 0.23}, "no_cross_section": "No usable electron–phonon coupling was obtained."}, "agreement_between_methods": {"the_level_lies": {"in the gap's upper half": "HSE06, DD-r²SCAN, HISS and r²SCAN"}, "the_lower_barrier_on_the_curves_is": {"the hole's": "HSE06 and r²SCAN", "neither, within 0.05 eV or both too high": "DD-r²SCAN and HISS"}, "the_electron's_capture_is": {"not inverted": "HSE06, DD-r²SCAN, HISS and r²SCAN"}, "the_hole's_capture_is": {"inverted": "HSE06, DD-r²SCAN, HISS and r²SCAN"}, "range_of_λ_among_the_hybrids_as_percent_of_its_mean": 16}, "atoms_in_HSE06": {"orbital_that_takes_the_carrier": "By Löwdin's projections at x = 0.4 and one k-point, which can make like atoms differ, it has 46% on O1 (mostly p) and 40% on O2 (mostly p), and 1% on the half of the atoms that is furthest from the defect.", "bonds_and_near_distances_that_change_most_Å_from_0_to_-1": ["In3–O2 2.926 → 2.348", "O2–O10 3.197 → 3.751", "O8–O1 2.781 → 3.273", "In1–O1 2.943 → 2.475", "O9–O2 2.831 → 3.295", "O2–In2 2.876 → 2.509", "O2–O1 1.188 → 1.300", "In4–O12 2.262 → 2.166", "In1–O13 2.114 → 2.178"], "shortest_distances_between_a_vacancy's_neighbours_Å": ["O–O 1.19 → 1.30 (2.96 in the perfect crystal)", "O–O 2.78 → 3.27 (2.81 in the perfect crystal)", "O–O 2.83 → 3.30 (2.81 in the perfect crystal)", "O–O 3.06 → 3.09 (2.83 in the perfect crystal)", "O–O 3.06 → 3.09 (2.83 in the perfect crystal)", "O–O 3.08 → 3.10 (2.81 in the perfect crystal)"], "columns": "atom | place at x = 0, in Å from the defect's middle | move to x = 1, in Å | moments at x = 0 and 1, in μB | Bader charges likewise", "nearest_atoms": ["Zn1 | 1.52 -0.01 -1.38 | -0.02 -0.04 0.08 | 0.01 0.00 | 1.36 1.37", "O1 | -0.34 0.43 1.02 | 0.53 0.03 0.03 | 0.96 0.53 | -0.01 -0.34", "O2 | -0.26 -0.46 1.80 | 0.52 0.04 0.20 | 0.91 0.41 | -0.08 -0.46", "O3 | 2.75 -0.98 -2.62 | 0.00 0.00 0.00 | 0.00 0.00 | -1.31 -1.31", "O4 | 0.39 1.41 -2.37 | 0.00 -0.01 0.01 | 0.00 0.00 | -1.30 -1.30", "O5 | 0.01 -1.32 -2.12 | 0.00 -0.01 0.00 | 0.00 0.00 | -1.30 -1.30", "O6 | 2.60 1.37 -0.17 | 0.05 -0.02 -0.01 | 0.01 0.01 | -1.30 -1.29", "O7 | 2.32 -1.40 0.16 | 0.07 -0.02 -0.02 | 0.00 0.00 | -1.30 -1.30", "O8 | -2.69 1.58 0.06 | -0.04 0.00 0.00 | 0.02 0.01 | -1.28 -1.28", "O9 | -2.71 -1.54 2.70 | -0.04 0.00 0.00 | 0.02 0.01 | -1.28 -1.28", "O10 | -2.41 -1.44 -0.35 | -0.04 -0.02 -0.02 | 0.00 0.00 | -1.29 -1.28", "O11 | -2.40 1.47 3.13 | -0.04 0.02 0.02 | 0.00 0.00 | -1.29 -1.29", "In1 | 1.51 2.71 1.12 | -0.07 -0.12 0.00 | 0.01 0.00 | 1.93 1.96", "In2 | 1.53 -2.70 1.59 | -0.07 0.12 0.02 | 0.01 0.01 | 1.93 1.95", "In3 | 1.50 0.05 4.08 | -0.07 0.04 -0.12 | 0.01 0.00 | 1.93 1.96", "O12 | 2.30 1.42 2.61 | 0.11 0.06 0.01 | 0.00 0.00 | -1.31 -1.31", "O13 | 2.75 4.18 0.25 | -0.03 -0.04 0.02 | 0.00 0.00 | -1.31 -1.32", "In4 | 3.94 2.23 3.94 | 0.01 0.00 0.00 | 0.00 0.00 | 1.96 1.97"]}, "curves_in_HSE06": {"columns": "x | Q in u½Å | the cell's energy in eV above its own minimum, of Zn_In–v_In(0) | of Zn_In–v_In(-1). Brackets mark a point that the curve leaves out, as one charge's electrons are changing their state there or before it, and a dash one that wasn't obtained.", "points": ["-1.29 | -5.79 | 2.619 | –", "-0.97 | -4.33 | 1.414 | –", "-0.64 | -2.89 | 0.610 | –", "-0.32 | -1.43 | 0.146 | (1.778)", "0.00 | 0.00 | 0.000 | (1.455)", "0.20 | 0.90 | 0.055 | 1.056", "0.40 | 1.79 | 0.217 | 0.624", "0.60 | 2.69 | 0.478 | 0.292", "0.80 | 3.58 | 0.822 | 0.077", "1.00 | 4.48 | (1.135) | 0.000", "1.27 | 5.70 | (1.393) | 0.168", "1.51 | 6.75 | – | 0.631", "1.73 | 7.76 | – | 1.432", "1.96 | 8.75 | – | 2.635"]}, "host_crystal": {"primitive_cell_Å": ["5.0785 5.0785 5.0785", "5.0785 -5.0785 -5.0785", "-5.0785 5.0785 -5.0785"], "supercell_matrix": [[-1, 1, 0], [-1, -1, -2], [-1, -2, -1]], "nearest_image_Å": 14.4, "means_over_directions_in_r²SCAN": {"optical_permittivity": 4.31, "static_permittivity": 10.5, "mean_longitudinal_optical_phonon_meV": 70}, "masses_of_one_band_and_valley_in_HSE06": {"electron": {"density_of_states": 0.22, "harmonic_mean": 0.22}, "hole": {"density_of_states": 5.0, "harmonic_mean": 4.4}}}, "notes_on_the_results": {"notes_with_values_in_HSE06_unless_they_name_another_method": ["At the other charge's structure Zn_In–v_In(0) has a lower electronic state than the one whose values are given: by 0.09 eV in HISS (net spin 2 μB).", "In HSE06, DD-r²SCAN and r²SCAN the carrier changes its orbital on the defect between the minima. The curves keep to one orbital, so barriers beyond that change are less sure.", "In r²SCAN an atom ended over 0.25 Å from its start, so the values are for another structure than HSE06's.", "In r²SCAN the relaxation energy of Zn_In–v_In(-1) is from a calculated point that the curves leave out, where the carrier has partly spread. The extended curve passes above it, at 1.58 eV, since the spreading lowers that point and the extension can overshoot.", "In r²SCAN an atom moves by over 0.6 Å, so one straight vibration describes the change only roughly."]}, "run_times": ["HSE06 relaxation and search for lower electronic states in our DFT code, 3 runs (159 atoms): 28 to 44 s each on one H100.", "HSE06 in our DFT code: both charges' relaxations, the points of both curves, and the searches for lower electronic states (159 atoms): 284 s on one H100.", "HSE06 relaxation of the perfect supercell, and band edges in the primitive cell, in our DFT code (160 atoms): 18 s on one H200.", "HSE06 electron–phonon couplings with the band edges in our DFT code (159 atoms): 169 s on one H100.", "DD-r²SCAN in our DFT code: both charges' relaxations, the points of both curves, and the searches for lower electronic states (159 atoms): 421 s on one H100.", "DD-r²SCAN relaxation of the perfect supercell, and band edges in the primitive cell, in our DFT code (160 atoms): 17 s on one H100.", "HISS in our DFT code: both charges' relaxations, the points of both curves, and the searches for lower electronic states (159 atoms): 350 s on one H100.", "HISS relaxation of the perfect supercell, and band edges in the primitive cell, in our DFT code (160 atoms): 38 s on one H200.", "r²SCAN in our DFT code: both charges' relaxations, the points of both curves, and the searches for lower electronic states (159 atoms): 1,975 s on 32 vCPUs (AMD EPYC 9755).", "r²SCAN relaxation of the perfect supercell, and band edges in the primitive cell, in our DFT code (160 atoms): 28 s on 32 vCPUs (AMD EPYC)."]}